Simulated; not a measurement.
{"formula": "Y4Fe3C5", "space_group": "C2/m", "property": "electric field gradients and quadrupole couplings", "method": {"name": "r²SCAN", "program": "dft", "known_error": "In our tests on 74 crystals, none a known magnet or with a U, 83 quadrupole couplings lay typically 10% from the measured ones, but small ones can be far off, and in four salts with nearly degenerate d orbitals Fe's Mössbauer splittings were mostly 1.6 to 3 times too large."}, "notes": ["The gradients are for atoms at rest. Vzz is the tensor's principal value of largest size. A site's number counts its element's sites in the structure's order.", "The gradients are those of the magnetic state, whose order, uneven filling of the orbitals or slight distortion can give a site a gradient or an asymmetry that the structure's symmetry forbids. Where it makes a site's atoms differ, the largest is given.", "The remaining notes are on the crystal's structure and ground state.", "r²SCAN puts the magnetic metals Cr, Fe and Co too low in energy beside many of their compounds, so one that has been made can seem unstable, most of all where that element is among its competing phases.", "r²SCAN can give a metal moments that are too large, or that the real one lacks, and can choose the wrong order."], "caution": "Some of these results are doubtful; see the notes after them.", "values": {"sites": {"Y1": {"Vzz_1e21_V_per_m2": 8.27, "asymmetry": 0.21}, "Y2": {"Vzz_1e21_V_per_m2": -5.89, "asymmetry": 0.18}, "Fe1": {"Vzz_1e21_V_per_m2": -10.7, "asymmetry": 0.64}, "Fe2": {"Vzz_1e21_V_per_m2": -11.3, "asymmetry": 0.05}, "C1": {"Vzz_1e21_V_per_m2": 2.59, "asymmetry": 0.22, "Vzz_axis": "at 88° to its shortest bond (to Fe)"}, "C2": {"Vzz_1e21_V_per_m2": -2.88, "asymmetry": 0.05, "Vzz_axis": "towards a neighbouring C"}, "C3": {"Vzz_1e21_V_per_m2": -4.0, "asymmetry": 0.12, "Vzz_axis": "towards a neighbouring C"}}}, "structure": {"cell": {"a": 11.281, "b": 3.723, "c": 9.527, "beta": 114.4}, "sites": [["Y", "4i", 0.1076, 0, 0.4027], ["Y", "4i", 0.2549, 0, 0.8303], ["Fe", "2a", 0, 0, 0], ["Fe", "4i", 0.4559, 0, 0.1671], ["C", "2b", 0, 0.5, 0], ["C", "4i", 0.3131, 0, 0.3874], ["C", "4i", 0.3969, 0, 0.3186]], "relaxed_in": "r²SCAN", "starting_structure": "a calculated one from the Alexandria database"}, "ground_state": {"method": "r²SCAN", "program": "dft", "energy_above_hull_meV_per_atom": 95, "magnetic_order": "antiferromagnetic"}, "notes_on_the_results": {"notes": ["By Löwdin's projections, C1's p orbital along the axis of Vzz holds 1.17 electrons, and the two across it 1.26 each on average; C2's p orbital along the axis of Vzz holds 1.17 electrons, and the two across it 1.09 each on average; C3's p orbital along the axis of Vzz holds 1.20 electrons, and the two across it 1.06 each on average. These counts move charge from anions to cations, so they compare only between sites with like neighbours, and to about 0.03 electron. In our tests an imbalance of under 0.2 electron followed the gradient poorly.", "At Y1, Y2, Fe1 and Fe2, a coarser mesh of k-points may change the gradient by up to a quarter, or by 0.04 × 10²¹ V/m² where it is small."]}, "run_times": {"this_property": ["r²SCAN single point with electric field gradients, 2 runs (24 atoms, spin-polarised): 86 s (300 k-points) and 1.8 min (540 k-points) on 16 vCPUs.", "r²SCAN single point (24 atoms, 300 k-points, spin-polarised): 82 s on 16 vCPUs (AMD EPYC).", "Together these used 74 vCPU-minutes."]}}